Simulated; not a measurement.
{"formula": "Mg3NiRh2", "space_group": "Cmmm", "property": "electric field gradients and quadrupole couplings", "method": {"name": "r²SCAN", "program": "our DFT code", "known_error": "In our tests on 74 crystals, none a known magnet or with a U, 83 quadrupole couplings lay typically 10% from the measured ones, but small ones can be far off, and in four salts with nearly degenerate d orbitals Fe's Mössbauer splittings were mostly 1.6 to 3 times too large."}, "notes": ["The gradients are for atoms at rest. Vzz is the tensor's principal value of largest size. A coupling is the size of eQVzz/h, for the isotope's tabulated quadrupole moment Q (Stone, IAEA, INDC(NDS)-0833, 2021). A site's number counts its element's sites in the structure's order.", "The gradient at Ni is less sure than the known error says. In our repeats of gradients over 0.3 × 10²¹ V/m² that passed our other checks, our DFT code's and VASP's sizes differed by over a quarter at 17 of 48 sites of Ni and 12 of 44 of Ir, against 4% of all others.", "The gradients are those of the magnetic state, whose order, uneven filling of the orbitals or slight distortion can give a site a gradient or an asymmetry that the structure's symmetry forbids. Where it makes a site's atoms differ, the largest is given. An NQR line leaves out the hyperfine field of that order, which would split it."], "caution": "Some of these results are doubtful; see the notes after them.", "values": {"sites": {"Mg1": {"Vzz_1e21_V_per_m2": 0.85, "asymmetry": 0.42, "Vzz_axis": "along a", "isotope": "25Mg", "quadrupole_coupling_size_MHz": 4.07, "highest_NQR_line_MHz": 1.18}, "Mg2": {"Vzz_1e21_V_per_m2": 0.4, "asymmetry": 0.77, "Vzz_axis": "along b", "isotope": "25Mg", "quadrupole_coupling_size_MHz": 1.92, "highest_NQR_line_MHz": 0.529}, "Ni": {"Vzz_1e21_V_per_m2": 1.68, "asymmetry": 0.25, "isotope": "61Ni", "quadrupole_coupling_size_MHz": 6.57, "highest_NQR_line_MHz": 3.32}, "Rh": {"Vzz_1e21_V_per_m2": -1.14, "asymmetry": 0.21}}}, "structure": {"cell": {"a": 4.302, "b": 12.926, "c": 3.115}, "sites": [["Mg", "2a", 0, 0, 0], ["Mg", "4i", 0, 0.3328, 0], ["Ni", "2c", 0.5, 0, 0.5], ["Rh", "4j", 0, 0.1629, 0.5]], "relaxed_in": "r²SCAN", "starting_structure": "a calculated one from the Alexandria database"}, "ground_state": {"method": "r²SCAN", "program": "our DFT code", "energy_above_hull_meV_per_atom": 15, "magnetic_order": "antiferromagnetic", "kind_of_order_is_decided_in_this_method": false}, "notes_on_the_results": {"notes": ["At Mg2, a coarser mesh of k-points changes the gradient by 5%.", "At Ni and Rh, a coarser mesh of k-points may change the gradient by up to a quarter, or by 0.04 × 10²¹ V/m² where it is small.", "The remaining notes are on the crystal's structure and ground state.", "The magnetic order is undecided, since the lowest states are too close to rank with confidence. DFT often gives a metal weak moments that the real one lacks, so this one's may not be real."]}, "run_times": {"this_property": ["Our DFT code, r²SCAN single point with electric field gradients, 2 runs (12 atoms, spin-polarised): 23 s (504 k-points) and 51 s (1,088 k-points) on 16 vCPUs (AMD EPYC)."]}}